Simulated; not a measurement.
{"formula": "CaTa4O11", "space_group": "P6_322", "property": "relaxed structure and ground state", "method": {"name": "r²SCAN0", "program": "dft", "in_general": "The crystal is relaxed with density functional theory in a plane-wave PAW code, using r²SCAN0, a hybrid of r²SCAN with a quarter of exact exchange, with spin. DFT starts from a learned potential's guess (PET-MAD or PET-OMat) where that lies near the starting structure, and from the starting structure too where the guess goes far. A few collinear magnetic orders are tried wherever a moment survives, and the relaxation keeps the starting symmetry unless such an order lowers it. All this is at 0 K, for perfectly ordered crystals, without zero-point energy, spin–orbit coupling, a Hubbard U or long-range dispersion forces. Here r²SCAN relaxes each crystal first and searches its magnetic orders. r²SCAN0 then relaxes it again on a coarser k-mesh, and its energy is corrected to the usual mesh by the change that r²SCAN shows between the two. In HSE06, where we tested it, that leaves an error of about 2 meV per atom in an insulator, and up to 20 in a metal. Where both functionals give a crystal no moments and a gap of over 0.15 eV, and r²SCAN shows that the coarser mesh displaces its structure, that is corrected in the same way."}, "values": {"volume_Å3_per_atom": 12.67, "density_g_per_cm3": 7.7, "formation_energy_eV_per_atom": -3.26, "band_gap_eV": 6.28, "least_direct_gap_eV": 6.35, "magnetic_order": "none"}, "structure": {"cell": {"a": 6.187, "c": 12.228}, "sites": [["Ca", "2c", "1/3", "2/3", 0.25], ["Ta", "2d", "1/3", "2/3", 0.75], ["Ta", "6g", 0.6411, 0, 0], ["O", "4f", "1/3", "2/3", 0.0339], ["O", "6g", 0.2467, 0, 0], ["O", "12i", 0.0545, 0.4348, 0.6556]], "relaxed_in": "r²SCAN0", "starting_structure": "a measured one from the Crystallography Open Database", "before_relaxation": {"space_group": "P6_322", "cell": {"a": 6.217, "c": 12.271}, "sites": [["Ca", "2c", "1/3", "2/3", 0.25], ["Ta", "2d", "1/3", "2/3", 0.75], ["Ta", "6g", 0.6411, 0, 0], ["O", "4f", "1/3", "2/3", 0.038], ["O", "6g", 0.25, 0, 0], ["O", "12i", 0.059, 0.43, 0.656]]}}, "measured": ["Measured at an unlisted temperature: a = 6.217 Å and c = 12.271 Å (Isobe et al., Acta Crystallographica B 31, 908, 1975; COD 2106525). The relaxed volume is 1.3% smaller. In the measured cell, the relaxed fractional coordinates put every atom within 0.05 Å of its measured place."], "notes_on_the_results": {"notes": ["Relaxed CaTa₄O₁₁: space group P6_322, 32 atoms in the primitive cell, 12.67 Å³ per atom, 7.70 g/cm³", "Neighbours: Ca has 8 O (6 at 2.44 and 2 at 2.64 Å). Ta1 has 6 O at 1.97 Å [TaO₆ octahedron, angles 82 to 102°]. Ta2 has 7 O (6 at 1.95 to 2.03 and 1 at 2.44 Å) [TaO₇ pentagonal bipyramid]. O1 has 3 Ta at 2.03 Å and 1 Ca at 2.64 Å. O2 has 3 Ta (2 at 1.97 and 1 at 2.44 Å, the nearest two 156° apart). O3 has 2 Ta at 1.95 and 1.97 Å (137° apart) and 1 Ca at 2.44 Å. The shortest Ta–Ta distance is 3.44 Å and Ca–Ta 3.57 Å.", "Formation energy: −3.260 eV per atom, from fcc Ca (space group Fm-3m), bcc Ta (space group Im-3m) and O₂ molecules.", "Magnetism: no moments.", "r²SCAN had relaxed the crystal to 12.87 Å³ per atom.", "Band gap (r²SCAN0): 6.28 eV, indirect, from A to a point near k = (0.32, 0.32, 0.2). The least direct gap is 6.35 eV, at a point near k = (0, 0, 0.25). On this structure r²SCAN's gap is 4.14 eV, and its least direct gap is 4.21 eV. Here k is in the reciprocal axes of the conventional cell."]}, "run_times": {"this_calculation": ["The learned potential PET-MAD, first guess at the structure, which DFT may not use (32 atoms): 18 s on 4 vCPUs (AMD EPYC).", "r²SCAN single point, 4 runs (32 atoms): from 18 s (18 k-points) to 37 s (108 k-points) on 4 vCPUs (AMD EPYC), summing to 1.9 min.", "r²SCAN relaxation (32 atoms, 32 k-points, 5 steps): 9 s on 16 vCPUs (AMD EPYC).", "r²SCAN0 relaxation (32 atoms, 18 k-points, 5 steps): 58 s on 16 vCPUs (AMD EPYC).", "r²SCAN single point with band energies, 2 runs (32 atoms, 32 k-points): 12 s (bands at 21 k-points) and 15 s (bands at 41 k-points) on 16 vCPUs (AMD EPYC).", "r²SCAN single point with band energies (32 atoms, 32 k-points, bands at 12 k-points): 33 s on 4 vCPUs (AMD EPYC).", "r²SCAN0 single point with band energies (32 atoms, 18 k-points, bands at 2 k-points): 57 s on 16 vCPUs (AMD EPYC).", "Together these used 51 vCPU-minutes."]}}